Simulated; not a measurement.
{"formula": "Sr4Ca3Sn3N2", "space_group": "Cmmm", "property": "surface energy and work function", "of": {"face": "(0 0 1)", "terminations": ["Sr2Sn3, with Sr2Ca3N2 at 2.64 Å beneath it as cut", "Sr2Ca3N2, with Sr2Sn3 at 2.63 Å beneath it as cut"]}, "method": {"name": "r²SCAN on a slab", "program": "dft", "known_error": "In our r²SCAN tests, work functions were 0.2 eV too low on average and up to 0.7 (37 faces of 16 crystals), and five elements' mean surface energies within 21% of measurement; compounds' are untested."}, "notes": ["The surface stress is rough: in our test on one face of a metal, it went from 0.8 to 1.9 N/m with the mesh and the thickness.", "The slab's two sides differ, so its energy and stress are their means, and any pair of numbers is in the order of the terminations.", "The slab is bare and stoichiometric. A learned potential (PET-OMat) chose its cut and starting positions, from which r²SCAN relaxed it, with its middle held. A reconstruction may have been missed, and no other thickness was tried.", "The values leave out spin–orbit coupling."], "caution": "The crystal's structure or ground state is in some doubt; see the notes after the results.", "structure": {"cell": {"a": 4.881, "b": 25.089, "c": 5.271}, "sites": [["Sr", "4i", 0, 0.1963, 0], ["Sr", "4j", 0, 0.0945, 0.5], ["Ca", "2a", 0, 0, 0], ["Ca", "4i", 0, 0.4079, 0], ["Sn", "2c", 0.5, 0, 0.5], ["Sn", "4j", 0, 0.2897, 0.5], ["N", "4i", 0, 0.0993, 0]], "relaxed_in": "r²SCAN", "starting_structure": "a calculated one from the Open Quantum Materials Database", "slab": {"atoms": 24, "thickness_A": 10.5, "surface_cell": {"a": 4.88, "b": 12.78, "gamma": 101.0}}}, "values": {"mean_surface_energy_J_per_m2": 0.82, "work_function_eV": [3.52, 2.88], "mean_tensile_surface_stress_averaged_over_directions_N_per_m": 0.5, "outer_atoms_move_out_from_slab_middle_A": [{"Sr": 0.05, "Sn": {"least": -0.33, "greatest": -0.07}}, {"Sr": 0.21, "Ca": -0.12, "N": -0.12}]}, "ground_state": {"method": "r²SCAN", "program": "dft", "energy_above_hull_meV_per_atom": 2, "magnetic_order": "none"}, "notes_on_the_results": {"notes": ["The cut breaks 9.8 Sr–Sn (3.53 to 3.61 Å), 6.5 Ca–Sn (3.50 to 3.59 Å) and 3.3 Sr–N (2.64 Å) bonds per nm², besides 3.3 Ca–Sn (3.97 Å) contacts, for the two new faces together.", "The remaining notes are on the crystal's structure and ground state.", "The ground state's bands, in r²SCAN, touch or overlap only slightly, and that functional can close a real gap."]}, "run_times": {"this_property": ["The learned potential PET-OMat, first guess at the structure, which DFT may not use (12 atoms): 9 s on 4 vCPUs (Intel Xeon).", "The learned potential PET-OMat, screening and relaxations of candidate slabs, 3 runs (at most 112 atoms): from 26 s (1 face) to 5.2 min (15 faces) on 16 vCPUs, summing to 6.8 min.", "r²SCAN relaxation in a fixed cell, 5 runs (cell with vacuum): from 15 s (12 atoms, 56 k-points, 5 steps) to 2.6 min (72 atoms, 12 k-points, 6 steps) on 16 vCPUs, summing to 6.5 min.", "r²SCAN single point, 9 runs: from 14 s (12 atoms, 132 k-points, cell with vacuum) to 3.0 min (72 atoms, 24 k-points, cell with vacuum) on 16 vCPUs, summing to 9.0 min.", "Together these used 6.0 vCPU-hours.", "These runs were for 5 cuts of its faces together."]}}